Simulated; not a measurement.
{"formula": "Zr2Ru3Al", "space_group": "P4/mmm", "property": "relaxed structure and formation energy", "method": {"name": "r²SCAN", "program": "dft", "known_error": "On alloys and other crystals with few anions or none in our tests, it missed measured formation enthalpies by 0.05 eV per atom and volumes by 1.5% on average. Its competing phases and elements may have used any of our builds. Put on one zero, their energies agreed within 0.13 meV per atom in nine of ten, but about one magnetic run in fifty ended in another state."}, "notes": ["A learned potential took the relaxation's first steps, and DFT finished it. No distortion of lower symmetry was looked for, except any that an order of spins or orbitals brings, so the crystal may be unstable against one.", "The hull is built from a list of measured and predicted phases of these elements, in the same method. Most of those were relaxed by a learned potential and then loosely by DFT, which in a few left the potential's cell as it was.", "In our tests the cohesive energies of 22 transition metals missed by 0.4 eV per atom on average, and a compound carries its elements' errors in proportion.", "The states at the Fermi level are averaged over about 0.1 eV.", "A label such as Ru1 counts that element's sites, in the structure's order.", "The formation energy is relative to ω-Zr (lower in r²SCAN than its usual form), hcp Ru and fcc Al."], "structure": {"cell": {"a": 3.196, "c": 9.404}, "sites": [["Zr", "2g", 0, 0, 0.1777], ["Ru", "1c", 0.5, 0.5, 0], ["Ru", "2h", 0.5, 0.5, 0.3464], ["Al", "1b", 0, 0, 0.5]], "relaxed_in": "r²SCAN", "before_relaxation": {"source": "a calculated one from the Alexandria database", "space_group": "P4/mmm", "cell": {"a": 3.22, "c": 9.429}, "sites": [["Zr", "2g", 0, 0, 0.1781], ["Ru", "1c", 0.5, 0.5, 0], ["Ru", "2h", 0.5, 0.5, 0.3469], ["Al", "1b", 0, 0, 0.5]]}}, "values": {"formation_energy_eV_per_atom": -0.722, "energy_above_hull_meV_per_atom": 26, "cohesive_energy_eV_per_atom": 6.37, "band_gap_eV": 0.0, "states_at_fermi_level_per_eV_per_atom": 0.29, "unenhanced_sommerfeld_coefficient_mJ_per_K2_per_mol_of_atoms": 0.69, "density_g_per_cm3": 8.86, "volume_Å3_per_atom": 16.01, "magnetic_order": "none", "dimensions_of_bonding": 3, "is_polar": false, "nearest_neighbours_Å": {"Ru–Al": 2.68, "Zr–Ru": 2.76}, "neighbours": {"Zr": "8 Ru (4 at 2.76 and 4 at 2.81 Å), 1 Al at 3.03 Å and 5 Zr (4 at 3.20 and 1 at 3.34 Å)", "Ru1": "8 Zr at 2.81 Å and 6 Ru (4 at 3.20 and 2 at 3.26 Å)", "Ru2": "4 Al at 2.68 Å, 4 Zr at 2.76 Å and 6 Ru (1 at 2.89, 4 at 3.20 and 1 at 3.26 Å)", "Al": "8 Ru at 2.68 Å and 2 Zr at 3.03 Å"}, "shortest_distances_of_other_pairs_Å": {"Al–Al": 3.2}, "lowest_mixture_of_other_formulas": [{"formula": "Zr3Ru4Al", "space_group": "R-3m", "share_of_atoms": 0.833, "formation_energy_eV_per_atom": -0.751, "structure_is_by_analogy": true}, {"formula": "ZrRu4Al3", "space_group": "P4/mmm", "share_of_atoms": 0.167, "formation_energy_eV_per_atom": -0.73, "structure_is_from": "Alexandria"}], "energy_above_that_mixture_meV_per_atom": 26}, "notes_on_the_results": {"notes": ["Another structure of this formula, one built by analogy with a form of Zr₂Fe₃Al, in space group P6_3/mmc, lies 170 meV per atom above the crystal.", "No lower state came from starting with parallel spins."]}, "run_times": {"relaxation_and_ground_state": ["The learned potential PET-MAD, first guess at the structure, which DFT may not use (6 atoms): 12 s on 4 vCPUs (AMD EPYC).", "r²SCAN single point, 5 runs (6 atoms): from 6 s (100 k-points, spin-polarised) to 9 s (968 k-points) on 4 vCPUs (AMD EPYC), summing to 38 s.", "r²SCAN relaxation (6 atoms, 384 k-points, 6 steps): 9 s on 4 vCPUs (AMD EPYC).", "r²SCAN relaxation (6 atoms, 968 k-points, 4 steps): 7 s on 16 vCPUs (AMD EPYC).", "r²SCAN single point with band energies (6 atoms, 432 k-points, bands at 234 k-points): 21 s on 4 vCPUs (AMD EPYC).", "Together these used 7.2 vCPU-minutes."]}}